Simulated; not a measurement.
{"formula": "Ti3S4", "space_group": "Cmmm", "property": "relaxed structure and formation energy", "method": {"name": "r²SCAN", "program": "dft", "known_error": "On compounds other than oxides and halides in our tests, it missed measured formation enthalpies by 0.06 eV per atom and volumes by 1.6% on average. Its competing phases and elements may have used any of our builds. Put on one zero, their energies agreed within 0.13 meV per atom in nine of ten, but about one magnetic run in fifty ended in another state."}, "notes": ["A learned potential took the relaxation's first steps, and DFT finished it. No distortion of lower symmetry was looked for, except any that an order of spins or orbitals brings, so the crystal may be unstable against one.", "The hull is built from a list of measured and predicted phases of these elements, in the same method. Most of those were relaxed by a learned potential and then loosely by DFT, which in a few left the potential's cell as it was.", "In our tests the cohesive energies of 22 transition metals missed by 0.4 eV per atom on average, and a compound carries its elements' errors in proportion.", "The states at the Fermi level are averaged over about 0.1 eV.", "A label such as Ti1 counts that element's sites, in the structure's order.", "The formation energy is relative to ω-Ti (lower in r²SCAN than its usual form) and orthorhombic S₈.", "Without a U, r²SCAN can turn an insulating sulfide or selenide with moments into a metal, as r²SCAN did GaV₄S₈ in our tests, though most such metals had no gap in HSE06 either.", "r²SCAN can give a metal moments that are too large, or that the real one lacks, and can choose the wrong order."], "caution": "Some of these results are doubtful; see the notes after them.", "structure": {"cell": {"a": 7.068, "b": 9.735, "c": 3.482}, "sites": [["Ti", "2a", 0, 0, 0], ["Ti", "4f", 0.25, 0.25, 0.5], ["S", "4h", 0.2469, 0, 0.5], ["S", "4i", 0, 0.2558, 0]], "relaxed_in": "r²SCAN", "before_relaxation": {"source": "a calculated one from the Alexandria database", "space_group": "Cmmm", "cell": {"a": 7.058, "b": 9.668, "c": 3.456}, "sites": [["Ti", "2a", 0, 0, 0], ["Ti", "4f", 0.25, 0.25, 0.5], ["S", "4h", 0.2505, 0, 0.5], ["S", "4i", 0, 0.2587, 0]]}}, "values": {"formation_energy_eV_per_atom": -1.588, "energy_above_hull_meV_per_atom": 75, "cohesive_energy_eV_per_atom": 5.28, "band_gap_eV": 0.0, "states_at_fermi_level_per_eV_per_atom": 0.58, "unenhanced_sommerfeld_coefficient_mJ_per_K2_per_mol_of_atoms": 1.38, "density_g_per_cm3": 3.77, "volume_Å3_per_atom": 17.11, "magnetic_order": "ferrimagnetic", "kind_of_order_is_decided_in_this_method": false, "net_moment_μB_per_formula_unit": 0.02, "dimensions_of_bonding": 3, "is_polar": false, "nearest_neighbours_Å": {"Ti–S": 2.43}, "neighbours": {"Ti1": "6 S (4 at 2.46 and 2 at 2.49 Å) [TiS₆ octahedron]", "Ti2": "6 S (2 at 2.43 and 4 at 2.48 Å) [TiS₆ octahedron]", "S1": "4 Ti (2 at 2.43 and 2 at 2.46 Å)", "S2": "5 Ti (4 at 2.48 and 1 at 2.49 Å)"}, "shortest_distances_of_other_pairs_Å": {"Ti–Ti": 3.48}, "lowest_mixture_of_other_formulas": [{"formula": "Ti2S3", "space_group": "Cc", "share_of_atoms": 0.714, "formation_energy_eV_per_atom": -1.641, "structure_is_by_analogy": true}, {"formula": "TiS", "space_group": "P-6m2", "share_of_atoms": 0.286, "formation_energy_eV_per_atom": -1.651, "structure_is_from": "the Materials Project"}], "energy_above_that_mixture_meV_per_atom": 55}, "measured": ["Measured on Ti3S4 (R-3m): density 3.82 g/cm³ (X-ray density, X-ray powder diffraction)."], "notes_on_the_results": {"notes": ["Through its 6 S, Ti1 shares edges with 10 Ti. Through its 6 S, Ti2 shares edges with 8 Ti, and corners with 6 Ti (Ti–S–Ti 177 to 179°).", "The crystal lies 75 meV per atom above another structure of this formula, one built by analogy with a form of Ti₃Se₄, in space group P6_3/m. That structure has a formation energy of −1.663 eV per atom and 18.9 Å³ per atom, and is listed with 14 atoms in its primitive cell. On its own mesh of k-points, that structure's gap is zero in r²SCAN.", "The relaxed crystal is itself among the listed phases, one built by analogy with a form of Zr₃S₄.", "The magnetic order is undecided, since the lowest states are too close to rank with confidence. Its opposed Ti moments are equal, as in an antiferromagnet, and it counts as ferrimagnetic only because the cell that was calculated lacks the symmetry that relates their sites in the structure that is given.", "In its magnetic order, a distortion shifts atoms by up to 0.03 Å, which is averaged out in the structure that is given. Before that averaging, half of Ti2 has 6 S (2 at 2.43 and 4 at 2.48 Å) and half has 6 S at 2.41 to 2.49 Å."]}, "run_times": {"relaxation_and_ground_state": ["The learned potential PET-MAD, first guess at the structure, which DFT may not use (7 atoms): 16 s on 4 vCPUs (AMD EPYC).", "r²SCAN single point, 9 runs: from 5 s (7 atoms, 250 k-points, light settings) to 14 s (14 atoms, 144 k-points, spin-polarised, light settings) on 4 vCPUs (AMD EPYC), summing to 79 s.", "r²SCAN single point, 9 runs (spin-polarised): from 8 s (7 atoms, 686 k-points) to 29 s (28 atoms, 72 k-points, light settings) on 16 vCPUs (AMD EPYC), summing to 2.3 min.", "r²SCAN relaxation, 10 runs (spin-polarised): from 10 s (7 atoms, 324 k-points, 5 steps) to 36 s (14 atoms, 432 k-points, 4 steps) on 16 vCPUs (AMD EPYC), summing to 3.5 min.", "r²SCAN single point, 2 runs (14 atoms, spin-polarised, light settings): 28 s (5×5×5 k-mesh) and 29 s (144 k-points) on 4 vCPUs (AMD EPYC).", "r²SCAN single point with band energies (14 atoms, 432 k-points, bands at 270 k-points, spin-polarised): 41 s on 16 vCPUs (AMD EPYC).", "Together these used 1.9 vCPU-hours."]}}